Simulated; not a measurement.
{"formula": "LiGdF4", "space_group": "I4_1/a", "property": "the electronic and static permittivities, Born charges and optical vibrations at Γ", "method": {"name": "the dielectric response, starting from the crystal as relaxed in r²SCAN+D3", "program": "our DFT code", "run_in": "r²SCAN+D3, with HSE06's ε∞", "as_run": ["Our DFT code calculated the vibrations at Γ and the Born charges in r²SCAN+D3, from the forces and the Berry phases with atoms moved, for the relaxed crystal, in its magnetic order. Perturbation theory here doesn't take that functional with spin, so the electronic permittivity is HSE06's, on the same structure. In our tests HSE06's electronic permittivity was 5% below the measured one in MnO, and 7 to 25% below PBEsol+U's in four oxides."], "by_quantity": ["birefringence: HSE06, on the structure from r²SCAN+D3, of the electrons alone, at long wavelengths; in size", "electronic permittivity: HSE06, on the structure from r²SCAN+D3", "refractive index: HSE06, on the structure from r²SCAN+D3, of the electrons alone, at long wavelengths"], "in_general": "Perturbation theory gives the electronic permittivity and, except in most magnets, the Born charges. Where it can't take the ground state's functional, another stands in. Harmonic vibrations give the ions' part. Against measurements, r²SCAN's electronic permittivity was typically 5% off (HSE06's 2%), at worst 31% high or 66% low, and the top frequency 3%. Across 120 crystals, r²SCAN's static permittivity was typically 4% off below 20, and 21% above. Our DFT code gives the electrons' response and force constants. A repeat uses VASP. Our own scripts take slopes where runs give only forces or Berry phases, impose symmetry and sum rules, find the modes, and apply Gonze and Lee's formulas."}, "notes": ["Our DFT code calculated the vibrations at Γ and the Born charges in r²SCAN+D3, from the forces and the Berry phases with atoms moved, for the relaxed crystal, in its magnetic order. Perturbation theory here doesn't take that functional with spin, so the electronic permittivity is HSE06's, on the same structure. In our tests HSE06's electronic permittivity was 5% below the measured one in MnO, and 7 to 25% below PBEsol+U's in four oxides."], "structure": {"origin_choice": 2, "cell": {"a": 5.182, "c": 10.936}, "sites": [["Li", "4a", 0, 0.25, 0.125], ["Gd", "4b", 0, 0.25, 0.625], ["F", "16f", 0.1599, 0.0271, 0.7944]], "relaxed_in": "r²SCAN+D3", "starting_structure": "a calculated one, made by putting other elements into a structure from the Materials Project or the Crystallography Open Database and relaxing it with the learned potential PET-OMat"}, "values": {"electronic_permittivity": "2.24 (in HSE06, on the structure from r²SCAN+D3)", "static_permittivity": 7.9, "refractive_index": "1.496 (in HSE06, on the structure from r²SCAN+D3)", "birefringence": "0.035 (in HSE06, on the structure from r²SCAN+D3)", "lowest_optical_vibration_at_Γ_in_cm⁻¹": "118 (in r²SCAN+D3)", "highest_vibration_at_Γ_without_the_longitudinal_shift_in_cm⁻¹": "478 (in r²SCAN+D3)", "highest_vibration_at_Γ_with_the_longitudinal_shift_in_cm⁻¹": 585}, "notes_on_the_results": {"notes": ["Electronic permittivity ε∞, with the ions held: 2.20 in the plane of a and b and 2.31 along c, with a mean of 2.24. Well below the gap and above the vibrations, the mean gives a refractive index of 1.496, and the birefringence is 0.035, with the higher index for a field along c.", "Born charges in e, as means over directions: Li +1.11, Gd +3.68, F −1.20 (principal values −1.66, −1.19 and −0.74).", "Static permittivity, with the ions free and the cell held: 7.97 in the plane of a and b and 7.87 along c, with a mean of 7.94. Of the 5.70 that the ions add to the mean, 2.00 comes from the vibration at 126 cm⁻¹ (kinetic energy 90% F), 0.97 from that at 194 cm⁻¹ (85% F and 12% Gd) and 0.90 from that at 278 cm⁻¹ (74% F and 19% Gd). The polar vibrations' mean frequency, weighted by what each adds and taken over inverse squares, is 179 cm⁻¹.", "Optical vibrations at Γ, without the longitudinal shift, run from 118 to 478 cm⁻¹, and number 33. The lowest one's kinetic energy is 69% Gd and 30% F, and the highest one's 73% Li and 27% F. With the field that a long polar wave brings, the highest frequency in any direction is 585 cm⁻¹, and that vibration's kinetic energy is 62% Li and 34% F.", "For comparison, the crystal was relaxed again and calculated wholly in PBEsol, without dispersion forces. Its volume there is 0.6% larger. That gives a mean electronic permittivity of 2.47 and a static one of 8.70, with the lowest vibration at 119 cm⁻¹."]}, "run_times": {"this_calculation": ["Our DFT code, r²SCAN+D3 finite-difference Γ-point phonons with their ground state (12 atoms, 75 k-points, spin-polarised): 6.5 min on 16 vCPUs (AMD EPYC).", "Our DFT code, r²SCAN+D3 single point with Berry-phase polarisation, 3 runs (12 atoms, 5×5×5 k-mesh, spin-polarised): 32 to 48 s each on 4 vCPUs (AMD EPYC), summing to 2.1 min.", "Our DFT code, r²SCAN+D3 single point with Berry-phase polarisation, 8 runs (12 atoms, 5×5×5 k-mesh, spin-polarised): 20 to 33 s each on 16 vCPUs (AMD EPYC), summing to 3.6 min.", "Our DFT code, HSE06 single point (12 atoms, 16 k-points, spin-polarised): 13 s on 16 vCPUs (AMD EPYC).", "Our DFT code, HSE06 DFPT permittivity and Born charges with their ground state (12 atoms, 16 k-points, spin-polarised): 5.8 min on 16 vCPUs (AMD EPYC).", "Our DFT code, PBEsol single point, 2 runs (12 atoms, spin-polarised): 6 s (75 k-points) and 11 s (245 k-points) on 4 vCPUs (AMD EPYC).", "Our DFT code, PBEsol relaxation (12 atoms, 75 k-points, spin-polarised, 6 steps): 10 s on 4 vCPUs (AMD EPYC).", "Our DFT code, PBEsol single point with band energies (12 atoms, 245 k-points, bands at 82 k-points, spin-polarised): 10 s on 16 vCPUs (AMD EPYC).", "Our DFT code, PBEsol single point with band energies (12 atoms, 245 k-points, bands at 26 k-points, spin-polarised): 12 s on 4 vCPUs (AMD EPYC).", "Our DFT code, PBEsol DFPT Γ-point phonons, permittivity and Born charges with their ground state (12 atoms, 75 k-points, spin-polarised): 3.4 min on 16 vCPUs (AMD EPYC).", "Together these used 5.4 vCPU-hours."]}}